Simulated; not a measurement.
{"formula": "Cu2AsCl6", "space_group": "C2/c", "property": "magnetic ordering temperature, exchange couplings and magnons", "method": {"name": "r²SCAN linear response, with a classical Monte Carlo", "program": "The DFT code and UppASD 6.0.2"}, "notes": ["These values belong to the calculated collinear order, which may well not be the real one, and another order would have others.", "The spins are turned slightly, with all the electrons free to relax, and the energy is mapped on E = −Σ J e·e over pairs of unit vectors, so a positive J favours parallel spins.", "The response leaves out the U with which the crystal was relaxed.", "The Curie–Weiss temperature is much rougher than an ordering temperature, and can have the wrong sign where couplings compete.", "A coupling's neighbours are the number of such pairs that an atom of its first site has, on average.", "An element's sites are numbered as they come in the structure.", "The remaining notes are on the crystal's structure and ground state.", "r²SCAN+U+rVV10 can choose the wrong magnetic order, or give one to a crystal that really has none."], "caution": "Some of these results are doubtful; see the notes after them.", "values": {"curie_temperature_K": 45, "mean_field_temperature_K": 119, "curie_weiss_temperature_K": 119, "model_keeps_the_order": true, "magnon_bandwidth_meV": 256, "spin_wave_stiffness_meV_Å2": 180, "exchange_stiffness_pJ_per_m": 0.34, "mean_spins_with_what_they_induce_μB": {"Cu": 0.5}, "chief_couplings": [{"pair": "Cu–Cu", "distance_Å": 3.55, "neighbours": 2, "J_meV": 14.8}, {"pair": "Cu–Cu", "distance_Å": 4.25, "neighbours": 1, "J_meV": 0.7}, {"pair": "Cu–Cu", "distance_Å": 6.34, "neighbours": 2, "J_meV": -0.9}, {"pair": "Cu–Cu", "distance_Å": 7.46, "neighbours": 1, "J_meV": 1.2}]}, "structure": {"cell": {"a": 12.594, "b": 11.205, "c": 6.337, "beta": 107.2}, "sites": [["Cu", "8f", 0.203, 0.0711, 0.4053], ["As", "4e", 0, 0.3823, 0.25], ["Cl", "8f", 0.1108, 0.2546, 0.1523], ["Cl", "8f", 0.1291, 0.398, 0.6429], ["Cl", "8f", 0.1228, -0.0732, 1.1653]], "relaxed_in": "r²SCAN+U+rVV10 (U = 3 eV on Cu)", "starting_structure": "a calculated one from the Alexandria database"}, "ground_state": {"method": "r²SCAN+U+rVV10", "program": "dft", "energy_above_hull_meV_per_atom": 91, "magnetic_order": "ferromagnetic", "kind_of_order_is_decided_in_this_method": false}, "notes_on_the_results": {"notes": ["An oxide or a halide without a gap is often a false metal, whose couplings can be far from the real crystal's.", "In this calculation it is a metal. The moment on Cl3 (0.12 μB) counts as induced, and not as a spin. Induced moments are by Hirshfeld's partitioning.", "All of one atom's couplings add up to: Cu +30.7 meV. The model fades them out between 12 and 24 Å, and each sum is of the faded ones, though the chief couplings are given whole.", "In the model this order is stable against every small turn, so no spiral, canting or other order lies lower.", "Moments this small change their size as they turn, which the model leaves out, so the temperatures may be wrong by a factor of two or more.", "The magnons are from linear spin-wave theory without anisotropy. Their stiffness is the geometric mean of three principal values that run from 85 to 480 meV Å². The higher magnons would be broadened by the electrons' spin flips. The model holds these small moments at a fixed size, so its magnons may be far off.", "The response is on a k-mesh of 256 points, with a smearing of 0.1 eV.", "A metal's distant couplings converge slowly. In our test on 142 metals of up to 16 atoms, by the force theorem, a k-mesh 1.5 times as fine, with the couplings faded out by 36 Å, changed the mean-field temperature by a median 1%. It changed those stiffnesses and magnon speeds that we would give as values by a median 3%, and one in ten by over 14%, and it reversed the order's stability against small turns in 9 of the metals.", "The remaining notes are on the crystal's structure and ground state.", "The crystal's relaxation moved far from the starting structure.", "The crystal's strongest bonds, judged by their lengths, formed chains before its relaxation, and now form a three-dimensional network.", "The magnetic order is undecided, since the lowest states are too close to rank with confidence.", "The crystal comes out as a metal with its U, which suits insulators: a U favours moments, and an order of charges or orbitals that would open a gap can be missed."]}, "run_times": {"this_property": ["r²SCAN single point (18 atoms, 40 k-points, spin-polarised, light settings): 7 s on 16 vCPUs (AMD EPYC).", "r²SCAN single point with exchange couplings (18 atoms, 256 k-points, spin-polarised): 7.8 min on 16 vCPUs (Intel Xeon).", "UppASD, classical Heisenberg Monte Carlo temperature scan with the model's ground state and spin waves (4 spins and 1,078 couplings per cell, supercells of some thousands of spins): 1.9 min on 2 vCPUs (AMD EPYC).", "Together these used 2.2 vCPU-hours."]}}